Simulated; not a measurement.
{"formula": "MoCoP", "space_group": "Pnma", "property": "relaxed structure and formation energy", "method": {"name": "r²SCAN", "program": "dft", "known_error": "On magnetic metals in our tests, it missed measured formation enthalpies by 0.08 eV per atom and volumes by 2% on average. Its competing phases and elements may have used any of our builds. Put on one zero, their energies agreed within 0.13 meV per atom in nine of ten, but about one magnetic run in fifty ended in another state."}, "notes": ["A learned potential took the relaxation's first steps, and DFT finished it. No distortion of lower symmetry was looked for, except any that an order of spins or orbitals brings, so the crystal may be unstable against one.", "The hull is built from a list of measured and predicted phases of these elements, in the same method. Most of those were relaxed by a learned potential and then loosely by DFT, which in a few left the potential's cell as it was.", "In our tests the cohesive energies of 22 transition metals missed by 0.4 eV per atom on average, and a compound carries its elements' errors in proportion.", "The states at the Fermi level are averaged over about 0.1 eV.", "The formation energy is relative to bcc Mo, ferromagnetic fcc Co (lower in r²SCAN than its usual form) and black P (measured enthalpies usually start from red P or else from white P, which lies higher).", "r²SCAN puts the magnetic metals Cr, Fe and Co too low in energy beside many of their compounds, so one that has been made can seem unstable, most of all where that element is among its competing phases. In our tests, the formation energies of CoSb, Co₂P, Zr₂Co, HfCo₂, FeGe, FeSi and Cr₃Si lay about 0.1 to 0.2 eV per atom above measured ones, but those of Pt's alloys with Cr or Fe (CrPt₃, FePt, FePt₃ and Fe₃Pt) lay about as far below."], "caution": "Some of these results are doubtful; see the notes after them.", "structure": {"cell": {"a": 5.791, "b": 3.71, "c": 6.676}, "sites": [["Mo", "4c", 0.0315, 0.25, 0.1694], ["Co", "4c", 0.1396, 0.25, 0.5668], ["P", "4c", 0.2674, 0.25, 0.8808]], "relaxed_in": "r²SCAN", "before_relaxation": {"source": "a calculated one from the Materials Project", "space_group": "Pnma", "cell": {"a": 5.782, "b": 3.713, "c": 6.671}, "sites": [["Mo", "4c", 0.0331, 0.25, 0.1695], ["Co", "4c", 0.1395, 0.25, 0.5668], ["P", "4c", 0.2669, 0.25, 0.8809]]}}, "values": {"formation_energy_eV_per_atom": -0.557, "energy_above_hull_meV_per_atom": 0, "cohesive_energy_eV_per_atom": 5.14, "band_gap_eV": 0.0, "states_at_fermi_level_per_eV_per_atom": 0.36, "unenhanced_sommerfeld_coefficient_mJ_per_K2_per_mol_of_atoms": 0.84, "density_g_per_cm3": 8.61, "volume_Å3_per_atom": 11.95, "magnetic_order": "ferromagnetic", "kind_of_order_is_decided_in_this_method": false, "net_moment_μB_per_formula_unit": 0.14, "dimensions_of_bonding": 3, "is_polar": false, "nearest_neighbours_Å": {"Co–P": 2.18, "Mo–P": 2.36}, "neighbours": {"Mo": "5 P (1 at 2.36, 2 at 2.56 and 2 at 2.61 Å), 6 Co at 2.73 to 2.76 Å and 4 Mo (2 at 2.95 and 2 at 3.09 Å) [1 more P at 3.37 Å]", "Co": "4 P (1 at 2.18, 1 at 2.22 and 2 at 2.30 Å), 2 Co at 2.62 Å and 6 Mo at 2.73 to 2.76 Å [CoP₄ tetrahedron, angles 100 to 116°]", "P": "4 Co (1 at 2.18, 1 at 2.22 and 2 at 2.30 Å) and 5 Mo (1 at 2.36, 2 at 2.56 and 2 at 2.61 Å)"}, "lowest_mixture_of_other_formulas": [{"formula": "MoP", "space_group": "P-6m2", "share_of_atoms": 0.667, "formation_energy_eV_per_atom": -0.709, "structure_is_from": "the Materials Project"}, {"formula": "Co", "share_of_atoms": 0.333}], "energy_above_that_mixture_meV_per_atom": -84}, "notes_on_the_results": {"notes": ["Through its 5 P, Mo shares edges with 6 Mo and 6 Co, and corners with 8 Mo (Mo–P–Mo 134 to 138°) and 8 Co. Through its 4 P, Co shares edges with 6 Mo and 2 Co, and corners with 8 Mo and 8 Co (Co–P–Co 108 to 126°).", "Another structure of this formula, one built by analogy with a form of MoNiP, in space group P-62m, lies 7 meV per atom above the crystal.", "The relaxed crystal is itself among the listed phases, one from the Materials Project, and the Materials Project or the COD lists a sample in its space group.", "The magnetic order is undecided, since the lowest states are too close to rank with confidence. DFT often gives a metal weak moments that the real one lacks, so this one's may not be real."]}, "run_times": {"relaxation_and_ground_state": ["r²SCAN single point, 3 runs (12 atoms): from 11 s (320 k-points, light settings) to 26 s (600 k-points) on 4 vCPUs (AMD EPYC), summing to 49 s.", "r²SCAN single point, 12 runs (spin-polarised): from 10 s (12 atoms, 360 k-points, light settings) to 42 s (24 atoms, 189 k-points, light settings) on 16 vCPUs (AMD EPYC), summing to 3.5 min.", "r²SCAN relaxation, 2 runs (12 atoms, 280 k-points, 5 steps): 7 s and 22 s (spin-polarised) on 16 vCPUs (AMD EPYC).", "r²SCAN single point, 5 runs (spin-polarised, light settings): from 52 s (12 atoms, 320 k-points) to 98 s (24 atoms, 180 k-points) on 16 vCPUs (AMD EPYC), summing to 5.9 min.", "r²SCAN single point with band energies (12 atoms, 600 k-points, bands at 256 k-points, spin-polarised): 24 s on 16 vCPUs (AMD EPYC).", "Together these used 2.8 vCPU-hours."]}}